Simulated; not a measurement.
{"formula": "La3In2Al", "space_group": "P-3m1", "property": "electric field gradients and quadrupole couplings", "method": {"name": "r²SCAN", "program": "dft", "known_error": "In our tests on 74 crystals, 83 quadrupole couplings of various elements lay typically 10% from the measured ones, and within 25% four times in five, though small ones can be far off."}, "notes": ["The gradients are for atoms at rest. Vzz is the tensor's principal value of largest size. A coupling is the size of eQVzz/h, for the isotope's tabulated quadrupole moment Q (Stone, IAEA, INDC(NDS)-0833, 2021). A site's number counts its element's sites in the structure's order.", "Spin–orbit coupling is left out, which can move the gradients at and beside In. In our tests it moved some heavy elements' by next to nothing, and Bi's in Bi₂Se₃ by over half."], "caution": "Some of these results are doubtful; see the notes after them.", "values": {"sites": {"La1": {"Vzz_1e21_V_per_m2": -0.22, "asymmetry": 0.0, "isotope": "139La", "quadrupole_coupling_size_MHz": 1.12, "highest_NQR_line_MHz": 0.24}, "La2": {"Vzz_1e21_V_per_m2": 0.43, "asymmetry": 0.0, "isotope": "139La", "quadrupole_coupling_size_MHz": 2.13, "highest_NQR_line_MHz": 0.457}, "La3": {"Vzz_1e21_V_per_m2": -0.1, "asymmetry": 0.0, "isotope": "139La", "quadrupole_coupling_size_MHz": 0.48, "highest_NQR_line_MHz": 0.103}, "In1": {"Vzz_1e21_V_per_m2": -1.19, "asymmetry": 0.0, "isotope": "115In", "quadrupole_coupling_size_MHz": 22.3, "highest_NQR_line_MHz": 3.71}, "In2": {"Vzz_1e21_V_per_m2": null}, "In3": {"Vzz_1e21_V_per_m2": 0.84, "asymmetry": 0.0, "isotope": "115In", "quadrupole_coupling_size_MHz": 15.6, "highest_NQR_line_MHz": 2.6}, "Al": {"Vzz_1e21_V_per_m2": 0.02}}}, "structure": {"cell": {"a": 5.534, "c": 13.56}, "sites": [["La", "2c", 0, 0, 0.2456], ["La", "2d", "1/3", "2/3", 0.0832], ["La", "2d", "1/3", "2/3", 0.588], ["In", "1a", 0, 0, 0], ["In", "1b", 0, 0, 0.5], ["In", "2d", "1/3", "2/3", 0.3344], ["Al", "2d", "1/3", "2/3", 0.8348]], "relaxed_in": "r²SCAN", "starting_structure": "a calculated one from the Alexandria database"}, "ground_state": {"method": "r²SCAN", "program": "dft", "energy_above_hull_meV_per_atom": 50, "magnetic_order": "none"}, "notes_on_the_results": {"notes": ["In 10²¹ V/m², Vzz comes out as −0.35 (asymmetry 0.00) at In2. That isn't given as a value, since it changes much with the k-points.", "At Al, a coarser mesh of k-points changes the gradient by 136%.", "By Löwdin's projections, Al's p orbital along the axis of Vzz holds 0.71 electrons, and the two across it 0.71 each on average. These counts move charge from anions to cations, so they compare only between sites with like neighbours, and to about 0.03 electron. In our tests an imbalance of under 0.2 electron followed the gradient poorly.", "At La1, La2, La3, In1 and In3, a coarser mesh of k-points may change the gradient by up to a quarter, or by 0.04 × 10²¹ V/m² where it is small.", "At Al the asymmetry comes out as 0.00, with Vzz along c (towards a neighbouring La), and 27Al's coupling and highest NQR line as 0.072 and 0.021 MHz. Only Vzz is given as a value, and it shows only that the gradient is near zero, since in a metal so small a one may be mostly the k-mesh's noise."]}, "run_times": {"this_property": ["r²SCAN single point with electric field gradients (12 atoms, 576 k-points): 13 s on 16 vCPUs (AMD EPYC).", "r²SCAN single point with electric field gradients (12 atoms, 243 k-points): 19 s on 4 vCPUs (AMD EPYC).", "r²SCAN single point (12 atoms, 243 k-points): 29 s on 4 vCPUs (AMD EPYC).", "Together these used 6.7 vCPU-minutes."]}}